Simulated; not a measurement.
{"formula": "GaF3", "space_group": "R-3c", "property": "quasiparticle band gap", "method": {"name": "G₀W₀ from r²SCAN, without phonons or spin–orbit coupling, but for the values that name the coupling", "program": "dft", "known_error": "In our tests on 11 crystals to which it gave over 7 eV, G₀W₀ from r²SCAN missed the measured band gap by 0.45 eV on average and by up to 0.9, and was too wide in all five oxides and too narrow in three of four fluorides."}, "notes": ["For the gap with spin–orbit coupling, each band edge is moved as the coupling moves it in r²SCAN.", "Excitons absorb light below this gap: in our calculations on halides by 0.1 eV in a network with a narrow gap, as in PbI₂, and by 0.5 to 2.3 eV where the gap is wide or the complexes are separate, as in NaCl, LiF and Cs₂TiBr₆.", "The DFT code gives the quasiparticle levels, and our own scripts extrapolate them in plane waves and k-points and interpolate them onto a denser mesh of k-points.", "Coordinates of k are in the reciprocal axes of the conventional cell."], "caution": "Some of these results are doubtful; see the notes after them.", "structure": {"cell": {"a": 4.936, "c": 13.1}, "sites": [["Ga", "6b", 0, 0, 0], ["F", "18e", 0.3805, 0, 0.25]], "relaxed_in": "r²SCAN", "starting_structure": "a measured one from the Crystallography Open Database"}, "values": {"band_gap_eV": 10.19, "gap_type": "indirect, but nearly direct", "valence_top_at": "near k = (0.15, 0.11, 0.04)", "conduction_bottom_at": "Γ", "least_direct_gap_eV": 10.23, "least_direct_gap_at": "Γ", "numerical_error_eV": 0.1, "quasiparticle_weight_at_valence_top": 0.81, "quasiparticle_weight_at_conduction_bottom": 0.88, "gap_between_the_same_states_in_r²SCAN_eV": 6.22, "gap_between_the_same_states_with_bare_exchange_eV": 18.6, "band_gap_with_spin_orbit_eV": 10.19, "least_direct_gap_with_spin_orbit_eV": 10.22}, "measured": ["Measured: band gap 9.8 eV.", "Measured: band gap 9.6 eV (rhombohedral)."], "ground_state": {"method": "r²SCAN", "program": "dft", "energy_above_hull_meV_per_atom": 0, "band_gap_eV": 6.22, "magnetic_order": "none"}, "notes_on_the_results": {"notes": ["Other k-points, in another valley or along a flat band, lie so near an edge in energy that whether the gap is direct is too close to tell. Taken at face value, the valence band is 0.02 eV lower at the zone-boundary point k = (0, 0.5, 1) than at a point near k = (0.15, 0.11, 0.04).", "On 64 k-points, with the screening and the empty bands cut off at 100 eV, G₀W₀'s gap is an unconverged 9.67 eV. Extrapolating the mesh, from 27 and 64 points, changes that by −0.03 eV. Extrapolating the basis, by runs with harder PAW files and cutoffs of up to 400 eV on a coarser mesh, and by a remainder that is fitted to higher cutoffs in small cells, changes it by +0.54 eV. An edge lies between the mesh's points, where the correction is interpolated. The numerical error is about ±0.10 eV, mostly from the basis.", "Leaving out phonons usually makes so wide a gap wider than the real one, but G₀W₀ itself can fall short here, and the two errors then partly cancel: against measured gaps with the phonons' narrowing removed, G₀W₀ from r²SCAN was 0.3 eV too narrow in MgO and 0.9 in LiF.", "Spin–orbit coupling changes r²SCAN's gap by under 0.02 eV."]}, "run_times": {"this_property": ["G₀W₀@r²SCAN quasiparticle energies with their ground state, 5 runs (8 atoms): from 6 s (2×2×2 k-mesh, 243 bands, 100 eV screening cutoff) to 26 s (2×2×2 k-mesh, 919 bands, 260 eV screening cutoff) on 4 vCPUs (AMD EPYC), summing to 68 s.", "G₀W₀@r²SCAN quasiparticle energies with their ground state (8 atoms, 2×2×2 k-mesh, 1,716 bands, 400 eV screening cutoff): 22 s on 16 vCPUs (AMD EPYC).", "r²SCAN single point with band energies, 2 runs (8 atoms, 100 k-points): 3 s (bands at 2 k-points) and 4 s (bands at 14 k-points) on 4 vCPUs (AMD EPYC).", "r²SCAN+SOC single point with band energies (8 atoms, 100 k-points, with a search for the band edges over many further k-points): 11 s on 16 vCPUs (AMD EPYC).", "Together these used 14 vCPU-minutes."]}}